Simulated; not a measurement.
{"formula": "Rb5AuF8", "space_group": "I-4", "property": "electric field gradients and quadrupole couplings", "method": {"name": "r²SCAN", "program": "dft", "known_error": "These runs use's own PAW data, which differ from the ground state's."}, "notes": ["The gradients are for atoms at rest. Vzz is the tensor's principal value of largest size. A coupling is the size of eQVzz/h, for the isotope's tabulated quadrupole moment Q (Stone, IAEA, INDC(NDS)-0833, 2021). A site's number counts its element's sites in the structure's order.", "Spin–orbit coupling is left out, which can move the gradients at and beside Au. In our tests it moved some heavy elements' by next to nothing, and Bi's in Bi₂Se₃ by over half.", "The remaining notes are on the crystal's structure and ground state.", "In our tests on compounds of Rh, Ir, Pd, Pt or Au with oxygen or a halogen, the gap in r²SCAN was typically 30 to 50% narrower than HSE06's, which may itself be too wide."], "values": {"sites": {"Rb1": {"Vzz_1e21_V_per_m2": 7.81, "asymmetry": 0.0, "isotope": "87Rb", "quadrupole_coupling_size_MHz": 25.2, "highest_NQR_line_MHz": 12.6}, "Rb2": {"Vzz_1e21_V_per_m2": 7.01, "asymmetry": 0.65, "isotope": "87Rb", "quadrupole_coupling_size_MHz": 22.6, "highest_NQR_line_MHz": 12.1}, "Au": {"Vzz_1e21_V_per_m2": -16.9, "asymmetry": 0.0, "Vzz_axis": "along c", "isotope": "197Au", "quadrupole_coupling_size_MHz": 223, "highest_NQR_line_MHz": 112}, "F1": {"Vzz_1e21_V_per_m2": 23.1, "asymmetry": 0.04}, "F2": {"Vzz_1e21_V_per_m2": 0.62, "asymmetry": 0.69}}}, "structure": {"cell": {"a": 8.106, "c": 8.699}, "sites": [["Rb", "2a", 0, 0, 0], ["Rb", "8g", 0.1323, 0.2811, 0.6059], ["Au", "2c", 0, 0.5, 0.25], ["F", "8g", 0.0275, 0.2624, 0.2578], ["F", "8g", 0.1081, 0.3121, 0.9181]], "relaxed_in": "r²SCAN", "starting_structure": "a calculated one from the Alexandria database"}, "ground_state": {"method": "r²SCAN", "program": "dft", "energy_above_hull_meV_per_atom": 44, "magnetic_order": "none"}, "notes_on_the_results": {"notes": ["By Löwdin's projections in the DFT code, Au's d orbitals hold 8.83 electrons, and dxy + dx²−y² − (dxz + dyz)/2 − dz² is −0.89, with z along the axis of Vzz. These counts move charge from anions to cations, so they compare only between sites with like neighbours, and to about 0.03 electron. A positive imbalance makes Vzz more positive, but uneven p orbitals, which aren't counted, often outweigh it.", "The gradient at Au is less sure than the known error says. Those of linear gold(I) were 11 to 38% too small, and those of square-planar gold(III) up to 1.9 mm/s off, most of all where the measured one is near zero."]}, "run_times": {"this_property": ["r²SCAN single point with electric field gradients (14 atoms, 192 k-points): 52 s on 4 vCPUs (Intel Xeon).", "r²SCAN single point (14 atoms, 192 k-points): 46 s on 4 vCPUs (Intel Xeon).", "Together these used 6.5 vCPU-minutes."]}}